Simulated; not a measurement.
{"formula": "Cu3Mg(OH)6Cl2", "space_group": "P-3m1", "property": "electric field gradients and quadrupole couplings", "method": {"name": "r²SCAN+U+rVV10 (U = 3 eV on Cu)", "program": "dft", "known_error": "In our tests on 74 crystals, none a known magnet or with a U, 83 quadrupole couplings lay typically 10% from the measured ones, but small ones can be far off, and in four salts with nearly degenerate d orbitals Fe's Mössbauer splittings were mostly 1.6 to 3 times too large."}, "notes": ["The gradients are for atoms at rest. Vzz is the tensor's principal value of largest size. A coupling is the size of eQVzz/h, for the isotope's tabulated quadrupole moment Q (Stone, IAEA, INDC(NDS)-0833, 2021).", "The gradients are those of the magnetic state, whose order, uneven filling of the orbitals or slight distortion can give a site a gradient or an asymmetry that the structure's symmetry forbids. Where it makes a site's atoms differ, the largest is given. An NQR line leaves out the hyperfine field of that order, which would split it.", "Our tests had no ²H. Where water or a CH₃, NH₃ or NH₄ group turns, a measured coupling is an average, and can be far smaller.", "The remaining notes are on the crystal's structure and ground state.", "In our tests on ten oxides and oxychlorides of divalent Cu, the gap in r²SCAN with a U missed measured ones by 0.4 eV on average, and was from 1.0 too narrow to 0.4 too wide.", "r²SCAN+U+rVV10 can choose the wrong magnetic order, or give one to a crystal that really has none."], "caution": "The crystal's structure or ground state is in some doubt; see the notes after the results.", "structure": {"cell": {"a": 6.21, "c": 5.693}, "sites": [["Cu", "3e", 0.5, 0, 0], ["Mg", "1a", 0, 0, 0], ["O", "6i", 0.175, 0.825, 0.1597], ["H", "6i", 0.1993, 0.8007, 0.3243], ["Cl", "2d", "1/3", "2/3", 0.6329]], "relaxed_in": "r²SCAN+U+rVV10 (U = 3 eV on Cu)", "starting_structure": "a measured one from the Crystallography Open Database"}, "values": {"sites": {"Cu": {"Vzz_1e21_V_per_m2": -15.0, "asymmetry": 0.12, "Vzz_axis": "at 89° to its shortest bond (to O)", "isotope": "63Cu", "quadrupole_coupling_size_MHz": 79.6, "highest_NQR_line_MHz": 39.9}, "Mg": {"Vzz_1e21_V_per_m2": 1.25, "asymmetry": 0.0, "isotope": "25Mg", "quadrupole_coupling_size_MHz": 6.03, "highest_NQR_line_MHz": 1.81}, "O": {"Vzz_1e21_V_per_m2": 9.54, "asymmetry": 0.32, "isotope": "17O", "quadrupole_coupling_size_MHz": 5.9, "highest_NQR_line_MHz": 1.74}, "H": {"Vzz_1e21_V_per_m2": 3.89, "asymmetry": 0.01, "isotope": "2H", "quadrupole_coupling_size_MHz": 0.269, "highest_NQR_line_MHz": 0.202}, "Cl": {"Vzz_1e21_V_per_m2": 3.92, "asymmetry": 0.0, "isotope": "35Cl", "quadrupole_coupling_size_MHz": 7.74, "highest_NQR_line_MHz": 3.87}}}, "ground_state": {"method": "r²SCAN+U+rVV10", "program": "dft", "energy_above_hull_meV_per_atom": 0, "magnetic_order": "ferromagnetic", "kind_of_order_is_decided_in_this_method": false}, "notes_on_the_results": {"notes": ["Among the atoms of Cu, Vzz lies along 3 different directions.", "By Löwdin's projections, Cu's d orbitals hold 9.27 electrons, and dxy + dx²−y² − (dxz + dyz)/2 − dz² is −0.66, with z along the axis of Vzz. These counts move charge from anions to cations, so they compare only between sites with like neighbours, and to about 0.03 electron. A positive imbalance makes Vzz more positive, but uneven p orbitals, which aren't counted, often outweigh it.", "The remaining notes are on the crystal's structure and ground state.", "The magnetic order is undecided, since the lowest states are too close to rank with confidence.", "The electrons with a U may settle in several states, and this is the lowest that a search found in this cell."]}, "run_times": {"this_property": ["r²SCAN+U+rVV10 single point with electric field gradients (18 atoms, 288 k-points, spin-polarised): 18 s on 16 vCPUs (AMD EPYC).", "r²SCAN+U+rVV10 single point (18 atoms, 288 k-points, spin-polarised): 15 s on 16 vCPUs (AMD EPYC).", "Together these used 8.8 vCPU-minutes."]}}